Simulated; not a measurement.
{"formula": "La2Ir2Cu", "space_group": "Immm", "property": "phonon-limited electrical resistivity", "method": {"name": "Harmonic phonons and their coupling to the electrons by linear response in r²SCAN, without spin–orbit coupling, and then the Boltzmann equation, whose result our own script scales to the converged plasma energy", "program": "dft", "known_error": "In our tests it gave 0.35 to 1.6 times the measured resistivities of 37 compounds, and typically 0.85 times."}, "notes": ["The mesh of phonons stands for a supercell 12 Å wide. The electrons' smearing of 0.4 eV, with which the phonons were calculated, can hide a weak charge-density wave. For the sums over the Fermi surface, the phonons and their coupling were interpolated onto a much denser mesh.", "The resistivity that is given without an axis is the inverse of the conductivity's mean over directions, the mean free path is a mean too, and the plasma energy a root mean square.", "Spin–orbit coupling is left out, which may matter with Ir.", "In our tests on 20 superconductors, λ in r²SCAN was typically 1.5 times the value inferred from experiment."], "caution": "Some of these results are doubtful; see the notes after them.", "values": {"resistivity_300K_microohm_cm": 42, "resistivity_by_axis_300K_microohm_cm": {"a": 29, "b": 62, "c": 50}, "resistivity_rise_300K_percent_per_K": 0.34, "resistivity_77K_microohm_cm": 9.5, "resistivity_of_8nm_wire_along_best_of_three_axes_300K_microohm_cm": 40, "current_weighted_mean_free_path_300K_nm": 4.2, "drude_lifetime_300K_fs": 7.0, "electronic_thermal_conductivity_by_wiedemann_franz_300K_W_per_m_K": 17, "plasma_energy_eV": 4.1, "plasma_energy_by_axis_eV": {"a": 4.8, "b": 3.5, "c": 3.8}, "root_mean_square_fermi_speed_1e6_m_per_s": 0.49, "states_of_both_spins_at_fermi_level_per_eV_per_atom": 0.56, "electron_phonon_coupling_lambda": 0.65, "transport_electron_phonon_coupling": 0.6, "phonon_energy_below_which_half_of_the_transport_coupling_lies_meV": 7.7, "phonon_energy_below_which_half_of_the_resistivity_at_77K_lies_meV": 7.2}, "structure": {"cell": {"a": 4.317, "b": 5.818, "c": 8.516}, "sites": [["La", "4i", 0, 0, 0.3042], ["Ir", "4g", 0, 0.247, 0], ["Cu", "2b", 0, 0.5, 0.5]], "relaxed_in": "r²SCAN", "starting_structure": "a calculated one from the Alexandria database"}, "ground_state": {"method": "r²SCAN", "program": "dft", "energy_above_hull_meV_per_atom": 32, "magnetic_order": "none"}, "notes_on_the_results": {"notes": ["In μΩ cm, the resistivity is 1207 times the transport coupling, λ_tr, over the square of the plasma energy in eV, times 0.99 for how fully 300 K excites the phonons, and times 0.98 for the rest: the current favours the states that scatter least, and the bands change within kT of the Fermi level. The rise with temperature and the value at 77 K are by Ziman's formula, which at 77 K lay 10 to 80% above the full Boltzmann equation in our tests.", "The wire is a square one along a, the best of three directions at right angles, whose walls scatter every electron diffusely. Wires in other directions may differ: in our two tests on cubic metals, they gave up to 7% more in NiAl, and about twice as much in ReO₃.", "The mean free path isn't scaled to the converged plasma energy, and its convergence with the mesh for the Fermi surface wasn't checked. With an eighth of the points on the mesh for the Fermi surface, the resistivity comes out within 1%, and the wire's differs by under 1%. The full mesh's density of states is within 3% of the converged one. The phonons' own mesh wasn't refined. At q = (0, 0.5, 0.5) and q = (0.5, 0, 0.5) in the reciprocal axes of the cell that is given, where a distortion would double the primitive cell, the phonons are merely interpolated, so an instability there could be missed."]}, "run_times": {"this_property": ["r²SCAN single point, 2 runs (5 atoms): 6 s (96 k-points) and 28 s (864 k-points) on 4 vCPUs (Intel Xeon).", "r²SCAN relaxation (5 atoms, 432 k-points, 2 steps): 22 s on 4 vCPUs (Intel Xeon).", "r²SCAN DFPT electron–phonon coupling with its ground state, Boltzmann resistivity and Eliashberg equations (5 atoms, 432 k-points, 16-point q-mesh, 8,192-point fine k- and q-mesh): 87 min on 60 vCPUs (Intel Xeon).", "Together these used 87 vCPU-hours."]}}